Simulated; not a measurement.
{"formula": "YCu4Zn8", "space_group": "I4/mmm", "property": "optical response and colour of a metal", "method": {"name": "r²SCAN", "program": "dft", "known_error": "In our tests on 21 metals, its reflectance near 633 nm missed the measured one by 4 percentage points in the median, but by 19 to 28 in copper, TiN and AuAl₂, and in an earlier test by 38 in VN."}, "notes": ["The spectrum is that of independent particles, without local fields or spin–orbit coupling. The free electrons' damping isn't calculated, but taken as 0.1 eV. The transitions between bands are smeared by 0.1 eV, and their lifetimes, which would smooth peaks and dips, are left out.", "A reflectance is a flat surface's at normal incidence, and the colour is that of its mirror reflection in daylight. They and ε are means over polarisations. The film is free-standing and has that mean ε, and the sunlight is AM1.5G. The sphere is far smaller than the wavelength, and a value for a range is a mean over photon energy. The dip is the lowest clear local minimum from 390 to 750 nm, and its place is only rough.", "r²SCAN puts the filled d bands of Cu too high, so any transitions from them begin too low, in a true metal by some tenths of an eV.", "The lowest plasmon is taken as the first energy at which ε₁ rises through zero with an ε₂ under 2, or under 5 if that zero is sharp. The strongest peak of energy loss can lie far higher. Over 8 eV ε₁ often grazes zero, so the plasmon can be many eV wide, and another zero could have counted. Its energy hasn't been tested against measurement."], "values": {"unscreened_plasma_energy_of_free_electrons_eV": 5.07, "least_unscreened_plasma_energy_over_polarisations_eV": 4.92, "polarisation_of_plasmon_and_onset": "none, as they are those of the mean ε", "lowest_plasmon_eV": 12.98, "interband_onset_eV": null, "reflectance_percent": {"450 nm": 52, "550 nm": 64, "633 nm": 70, "650 nm": 70}, "permittivity_at_633_nm": {"ε1": -13, "ε2": 15}, "dip_in_reflectance": {"wavelength_nm": 420, "reflectance_percent": 48}, "interband_ε2": {"0.5 eV": 136, "0.75 eV": 78, "1 eV": 43, "1.25 eV": 25, "1.5 eV": 20, "2 eV": 14, "3 eV": 12, "5 eV": 6.3}, "plasmonic_quality_−ε1/ε2_at_633_nm": 0.86, "colour_CIELAB": {"L*": 84, "a*": 0, "b*": 11, "C*": 11}, "sunlight_absorbed_by_an_opaque_piece_percent": 28, "daylight_through_a_10_nm_film_percent": 30, "width_of_hyperbolic_range_eV": 0.0, "absorption_of_a_small_sphere_in_water_um2_per_um3": {"400 to 700 nm": 19, "700 to 1350 nm": 3.3}, "mean_interband_ε2_from_800_to_2500_nm": 52}, "structure": {"cell": {"a": 8.689, "c": 4.895}, "sites": [["Y", "2a", 0, 0, 0], ["Cu", "8f", 0.25, 0.25, 0.25], ["Zn", "8i", 0.3493, 0, 0], ["Zn", "8j", 0.2798, 0.5, 0]], "relaxed_in": "r²SCAN", "starting_structure": "a calculated one from the Alexandria database"}, "ground_state": {"method": "r²SCAN", "program": "dft", "energy_above_hull_meV_per_atom": 14, "magnetic_order": "none"}, "notes_on_the_results": {"notes": ["The free electrons' plasma energy is 5.07 eV (4.9 across c and 5.3 along c). With the transitions between bands, the lowest plasmon lies at 12.98 eV, where the mean ε₁ rises through zero and ε₂, with the free electrons' part, is 0.94.", "Up to 8 eV, the mean ε₂ of the transitions between bands has a local peak of 14 at 3.2 eV. It is already over 1 at 0.3 eV, the lowest energy that is looked at, so no onset is given. A clear window, in which it stays under 1 just above the plasmon, is looked for only where the plasmon lies under 5 eV.", "At 633 nm, depending on the polarisation, it reflects 68% across c and 73% along c, a contrast of 5 points.", "The absorption of a small sphere of it in water has no strong, clear peak between 0.5 and 5 eV, but rises to 79 μm² per μm³ by 5 eV. The sphere's plasmon needs ε₁ near −3.5 and a small ε₂.", "From 2.92 eV to 3.02 eV, ε₁ is negative for one polarisation and positive for another. But to count as hyperbolic it has to be larger in size than ε₂ in both, and no such range is 0.05 eV wide. Within that stretch it comes nearest at 2.96 eV, where ε is 0.33 + 13i across c and −4.0 + 9.4i along c."]}, "run_times": {"this_property": ["r²SCAN single point with independent-particle optics (13 atoms, 320 k-points, 80-point k-mesh for the optics, 157 bands, k·p interpolation between the k-points): 37 s on 4 vCPUs (AMD EPYC)."]}}